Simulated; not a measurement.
{"formula": "CaAu2Ga4", "space_group": "Pnma", "property": "Mössbauer parameters", "of": {"nucleus": "197Au"}, "method": {"name": "r²SCAN", "program": "dft", "known_error": "Those of linear gold(I) were 11 to 38% too small, and those of square-planar gold(III) up to 1.9 mm/s off, most of all where the measured one is near zero."}, "notes": ["Spin–orbit coupling is left out, which can move the gradients at and beside Au. In our tests it moved some heavy elements' by next to nothing, and Bi's in Bi₂Se₃ by over half.", "The line was fitted to shifts from −1.47 to +2.45 mm/s, so one outside that range may be further off."], "caution": "Some of these results are doubtful; see the notes after them.", "values": {"sites": {"Au1": {"isomer_shift_mm_per_s": null, "quadrupole_splitting_mm_per_s": -0.94, "Vzz_1e21_V_per_m2": -8.45, "asymmetry": 0.57, "Vzz_axis": "along b"}, "Au2": {"isomer_shift_mm_per_s": null, "quadrupole_splitting_mm_per_s": 0.22}}}, "structure": {"cell": {"a": 17.031, "b": 4.378, "c": 7.03}, "sites": [["Ca", "4c", 0.1437, 0.25, 0.0316], ["Au", "4c", 0.2128, 0.25, 0.5413], ["Au", "4c", 0.4658, 0.25, 0.7448], ["Ga", "4c", 0.0604, 0.25, 0.4615], ["Ga", "4c", 0.3142, 0.25, 0.2403], ["Ga", "4c", 0.3145, 0.25, 0.8383], ["Ga", "4c", 0.4611, 0.25, 0.3642]], "relaxed_in": "r²SCAN", "starting_structure": "a calculated one from the Alexandria database"}, "ground_state": {"method": "r²SCAN", "program": "dft", "energy_above_hull_meV_per_atom": 12, "magnetic_order": "none"}, "notes_on_the_results": {"notes": ["The parameters are for atoms at rest. Velocities are for the γ ray of 77.3 keV. The splitting has the sign of eQVzz, for the ground level's tabulated quadrupole moment Q of +547 mb (Stone, IAEA, INDC(NDS)-0833, 2021). A site's number counts its element's sites in the structure's order.", "At Au1 the isomer shift comes out as +3.74 mm/s.", "At Au1, a coarser mesh of k-points changes the quadrupole splitting by 0.09 mm/s.", "At Au2 the isomer shift comes out as +3.91 mm/s.", "At Au2, a coarser mesh of k-points changes the quadrupole splitting by 0.10 mm/s.", "So its gradient, in 10²¹ V/m², isn't given as a value: Vzz = +1.90 at 89° to its shortest bond (to Ga) and η = 0.74.", "By Löwdin's projections in the DFT code, Au1's d orbitals hold 9.51 electrons, and dxy + dx²−y² − (dxz + dyz)/2 − dz² is +0.04, with z along the axis of Vzz; Au2's d orbitals hold 9.51 electrons, and dxy + dx²−y² − (dxz + dyz)/2 − dz² is −0.02, with z along the axis of Vzz. These counts move charge from anions to cations, so they compare only between sites with like neighbours, and to about 0.03 electron. A positive imbalance makes Vzz more positive, but uneven p orbitals, which aren't counted, often outweigh it.", "The isomer shift is against a source in Pt, from the density at the nucleus by a straight line that is fitted to the measured shifts of 12 sites. It misses those by nearly a fifth of their range, so the shift isn't given as a value."]}, "run_times": {"this_property": ["r²SCAN single point with electric field gradients (28 atoms, 192 k-points): 1.9 min on 4 vCPUs (Intel Xeon).", "r²SCAN single point with electric field gradients on a coarser k-mesh as a check (28 atoms, 100 k-points): 63 s on 4 vCPUs (Intel Xeon).", "r²SCAN single point (28 atoms, 160 k-points): 63 s on 16 vCPUs (Intel Xeon).", "Together these used 29 vCPU-minutes."]}}